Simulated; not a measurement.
{"formula": "K4AcPu3O12", "space_group": "C2/m", "property": "magnetic ground state among collinear orders", "method": {"name": "r²SCAN+U (U = 1 eV on Pu)", "program": "dft", "known_error": "Our tests don't give its error for the magnetic order of a compound of Np or Pu, and it can choose the wrong order, or give one to a crystal that really has none."}, "notes": ["The moments are spins alone, and a site's is that within a sphere whose radius is about 0.4 of its atom's shortest bond.", "A label such as Pu1 counts that element's sites, in the structure's order.", "The values with spin–orbit coupling rest on a further run, with no atom moved and the spins started along c. All the others leave it out. A small change in an actinide's spin doesn't show that the coupling matters little.", "The crystal's structure is within 0.1 Å of space group I4/m.", "The moments on plutonium are the spins alone, without the orbital moment, which opposes the spin and is usually as large or larger. The real moments on plutonium, and their order, may be quite different, or they may vanish.", "With a U, an order of the f orbitals can distort a crystal far more than it really does."], "caution": "Some of these results are doubtful; see the notes after them.", "structure": {"cell": {"a": 12.215, "b": 8.751, "c": 8.653, "beta": 134.89}, "sites": [["K", "4e", 0.25, 0.25, 0], ["K", "4f", 0.25, 0.25, 0.5], ["Ac", "2a", 0, 0, 0], ["Pu", "2b", 0, 0.5, 0], ["Pu", "2c", 0, 0, 0.5], ["Pu", "2d", 0, 0.5, 0.5], ["O", "4g", 0, 0.2778, 0], ["O", "4h", 0, 0.2523, 0.5], ["O", "4i", 0.0379, 0, 0.7622], ["O", "4i", 0.2364, 0, 0.7014], ["O", "4i", 0.2765, 0, 0.3104], ["O", "4i", 0.4705, 0, 0.2272]], "relaxed_in": "r²SCAN+U (U = 1 eV on Pu)", "starting_structure": "a calculated one from the Alexandria database"}, "values": {"magnetic_order": "ferromagnetic", "kind_of_order_is_decided_in_this_method": true, "net_moment_μB_per_formula_unit": 7.0, "magnetisation_T": 0.25, "site_moments_μB": {"Pu1": 2.64, "Pu3": 2.09, "Pu2": 2.05, "O2": -0.07, "O4": -0.1, "O6": -0.12, "O1": -0.14, "O5": -0.12, "O3": -0.11}, "with_spin_orbit": {"sizes_of_spin_moments_μB": {"Pu": {"from": 1.89, "to": 2.45}}, "net_spin_moment_μB_per_formula_unit": 6.64}, "without_it_on_the_same_k_points": {"sizes_of_spin_moments_μB": {"Pu": {"from": 2.05, "to": 2.64}}, "net_spin_moment_μB_per_formula_unit": 7.0}, "list_of_orders_from_another_structure_or_filling": [{"order": "parallel spins", "energy_meV_per_magnetic_atom": 0}, {"order": "spins opposed in none of the Pu–Pu pairs at 4.33 Å, half at 4.35 Å and 2/3 at 6.15 Å", "energy_meV_per_magnetic_atom": 1.7}, {"order": "spins opposed in none of the Pu–Pu pairs at 4.33 Å, half at 4.35 Å and half at 6.15 Å", "energy_meV_per_magnetic_atom": 3.9}, {"order": "spins opposed in none of the Pu–Pu pairs at 4.33 Å, all at 4.35 Å and 2/3 at 6.15 Å", "energy_meV_per_magnetic_atom": 14.1}, {"order": "spins opposed in all of the Pu–Pu pairs at 4.33 Å, all at 4.35 Å and none at 6.15 Å", "energy_meV_per_magnetic_atom": 88}]}, "ground_state": {"method": "r²SCAN+U", "program": "dft", "energy_above_hull_meV_per_atom": 50}, "notes_on_the_results": {"notes": ["By their coarse meshes of k-points, the list's energies can be several meV off.", "The runs in the list of orders had another structure, spin state or filling of the orbitals than the ground state, so their energies don't measure the coupling of its spins.", "The crystal's relaxation began in space group Im-3m with 20 atoms in the primitive cell, and didn't keep that symmetry.", "The pairs that O bridges at over 140° are Pu–O–Pu at 4.33 Å (164 to 167°) and 4.38 Å (180°).", "This is the lowest state found from 12 collinear starts. The list's distances and energies, per Pu, are from rougher runs with fewer k-points, on the structure to which parallel spins first relaxed. With the two compared states relaxed and with the full k-points, the best other state (spins opposed in none of the pairs at 4.33 Å, all at 4.35 Å and 2/3 at 6.15 Å) lies 2.2 meV per Pu higher. The list leaves out further states, from +16.9 up. In the list, the states at 0, +14.1 and +88 are metals.", "Parallel spins gain 55 meV per Pu by a distortion that changes the crystal's symmetry, to which an opposed order led, and the comparison allows for that. Much of that gain may come from another filling of the f orbitals, and not from the atoms' moves.", "The electrons with a U may settle in several states, and this is the lowest that a search found in this cell. The orbitals with a U have less symmetry than the starting structure, and the atoms were free to follow. A run that starts from free atoms' orbitals, with high parallel spins, ends instead in a metal. That lies 15 meV per atom above the lowest state that a search of the orbitals finds, with both on a starting guess that a learned potential had relaxed and DFT hadn't."]}}